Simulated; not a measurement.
{"formula": "Sr2Pt2Ge", "space_group": "Fdd2", "property": "optical response and colour of a metal", "method": {"name": "r²SCAN", "program": "dft", "known_error": "In our tests on 21 metals, its reflectance near 633 nm missed the measured one by 4 percentage points in the median, but by 19 to 28 in copper, TiN and AuAl₂, and in an earlier test by 38 in VN."}, "notes": ["The spectrum is that of independent particles, without local fields or spin–orbit coupling. The free electrons' damping isn't calculated, but taken as 0.1 eV. The transitions between bands are smeared by 0.1 eV, and their lifetimes, which would smooth peaks and dips, are left out.", "A reflectance is a flat surface's at normal incidence, and the colour is that of its mirror reflection in daylight. They and ε are means over polarisations. The film is free-standing and has that mean ε, and the sunlight is AM1.5G. The sphere is far smaller than the wavelength, and a value for a range is a mean over photon energy.", "The lowest plasmon is taken as the first energy at which ε₁ rises through zero with an ε₂ under 2, or under 5 if that zero is sharp. The strongest peak of energy loss can lie far higher. Over 8 eV ε₁ often grazes zero, so the plasmon can be many eV wide, and another zero could have counted. Its energy hasn't been tested against measurement."], "structure": {"cell": {"a": 10.074, "b": 15.968, "c": 5.889}, "sites": [["Sr", "16b", 0.0831, 0.203, 0], ["Pt", "16b", 0.0913, 0.1269, 0.4989], ["Ge", "8a", 0, 0, 0.2857]], "relaxed_in": "r²SCAN", "starting_structure": "a guess, made by putting other elements into another crystal's structure, and relaxing or resizing it with learned potentials"}, "values": {"unscreened_plasma_energy_of_free_electrons_eV": 2.35, "least_unscreened_plasma_energy_over_polarisations_eV": 1.41, "polarisation_of_plasmon_and_onset": "along b", "lowest_plasmon_eV": 11.71, "interband_onset_eV": null, "reflectance_percent": {"450 nm": 45, "550 nm": 48, "633 nm": 55, "650 nm": 56}, "permittivity_at_633_nm": {"ε1": -3.1, "ε2": 13}, "interband_ε2": {"0.5 eV": 50, "0.75 eV": 31, "1 eV": 34, "1.25 eV": 28, "1.5 eV": 20, "2 eV": 13, "3 eV": 6.7, "5 eV": 5.6}, "plasmonic_quality_−ε1/ε2_at_633_nm": 0.23, "colour_CIELAB": {"L*": 76, "a*": 2, "b*": 5, "C*": 6}, "sunlight_absorbed_by_an_opaque_piece_percent": 47, "daylight_through_a_10_nm_film_percent": 36, "width_of_hyperbolic_range_eV": 0.0, "absorption_of_a_small_sphere_in_water_um2_per_um3": {"400 to 700 nm": 24, "700 to 1350 nm": 5.4}, "mean_interband_ε2_from_800_to_2500_nm": 31}, "ground_state": {"method": "r²SCAN", "program": "dft", "energy_above_hull_meV_per_atom": 18, "magnetic_order": "none"}, "notes_on_the_results": {"notes": ["The free electrons' plasma energy is 2.35 eV (2.4 along a, 3.0 along b and 1.4 along c). The plasmon is given for light polarised along b, where the crystal conducts best. That polarisation's ε₁ first rises through zero at 0.70 eV, but with an ε₂ of 52 that is too damped to count as a plasmon. The lowest zero that is sharp, or has little loss, is the plasmon at 11.71 eV.", "For light polarised along b, the ε₂ of the transitions between bands is already over 1 at 0.3 eV, the lowest energy that is looked at, so no onset is given. A clear window, in which it stays under 1 just above the plasmon, is looked for only where the plasmon lies under 5 eV.", "At 633 nm, by axis, ε is −1.5 + 16i along a, −11 + 11i along b and 2.8 + 13i along c. Depending on the polarisation, it reflects 52% along a, 68% along b and 44% along c, a contrast of 25 points by the unrounded values.", "The absorption of a small sphere of it in water has no strong, clear peak between 0.5 and 5 eV, but rises to 71 μm² per μm³ by 5 eV. The sphere's plasmon needs ε₁ near −3.5 and a small ε₂.", "From 1.01 eV to 5.03 eV, ε₁ is negative for one polarisation and positive for another, and that is the widest of several such stretches. But to count as hyperbolic it has to be larger in size than ε₂ in both, and no such range is 0.05 eV wide. Within that stretch it comes nearest at 1.36 eV, where ε is 4.3 + 24i along a, −28 + 38i along b and 8.6 + 13i along c."]}, "run_times": {"this_property": ["r²SCAN single point with independent-particle optics (10 atoms, 240 k-points, 120-point k-mesh for the optics, 178 bands, k·p interpolation between the k-points): 1.7 min on 4 vCPUs (AMD EPYC)."]}}